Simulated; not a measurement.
{"formula": "Ni7Ir", "space_group": "Fm-3m", "property": "orbital make-up of the electronic states", "method": {"name": "r²SCAN, with Löwdin's projections of the states", "program": "our DFT code", "known_error": "In our tests on 61 crystals, our DFT code and VASP agreed within 0.05 eV on a centre and 1 point on a share nine times in ten, but another choice of orbitals often changes a share by 10 to 60% of itself, and typically moves a centre by 0.1 eV, or by 0.3 for an early metal's d and 0.7 for a metal's p."}, "notes": ["Our DFT code projects the states on free atoms' orbitals, made orthogonal by Löwdin's method, and our own script averages over energy, so counts and shares are approximate.", "A shell's centre is the mean energy of the middle 80% of its filled states, over all its element's atoms, and its marks are the means around their 10% and 90% points. Its count includes its share of the bonds, so a formally empty shell has one too.", "Energies are from the Fermi level, and states are counted down to −12 eV. A shell may have gaps between its marks, so its centre is a mean and needn't be a level. Weight in a distant band can pull a mark far out, and the centre too.", "Densities of states are of both spins, and are converged to about 5%, except beside narrow peaks and in dips. Those at the Fermi level are averaged over about 0.1 eV, so beside a steep edge they take in its tail.", "The rest of the states lies in shells that aren't named, such as most elements' outer s, or in no orbital, as between the atoms. Most metals' empty p shells aren't projected on, so their neighbours' counts and shares take in part of that weight.", "These states are calculated without spin–orbit coupling, which would split Ir 5d.", "The remaining notes are on the crystal's structure and ground state.", "r²SCAN can give a metal moments that are too large, or that the real one lacks, and can choose the wrong order."], "structure": {"cell": {"a": 7.093}, "sites": [["Ni", "4a", 0, 0, 0], ["Ni", "24d", 0, 0.25, 0.25], ["Ir", "4b", 0.5, 0.5, 0.5]], "relaxed_in": "r²SCAN", "starting_structure": "a calculated one from the Alexandria database"}, "values": {"filled_shells": {"Ni 3d": {"electrons_per_atom": 8.8, "centre_eV": -2.36, "lower_mark_eV": -4.4, "upper_mark_eV": -0.8}, "Ir 5d": {"electrons_per_atom": 8.1, "centre_eV": -3.63, "lower_mark_eV": -5.7, "upper_mark_eV": -0.6}}, "states_at_the_fermi_level_per_eV_per_atom": 1.27, "mean_states_per_eV_per_atom_in_ranges_from_the_fermi_level": {"−1.5 to 0 eV": 1.68, "−0.3 to 0 eV": 1.07, "0 to 0.3 eV": 1.33, "0 to 1.5 eV": 0.72}, "shares_at_the_fermi_level_percent": {"Ni 3d": 84, "Ir 5d": 10, "the rest": 6}, "states_at_the_fermi_level_per_eV_per_atom_of_its_element": {"Ni 3d": 1.22, "Ir 5d": 1.03}}, "ground_state": {"method": "r²SCAN", "program": "our DFT code", "energy_above_hull_meV_per_atom": 16, "magnetic_order": "ferromagnetic"}, "notes_on_the_results": {"notes": ["Within 1.5 eV of the Fermi level the density of states, per eV and atom and averaged over about 0.1 eV, is highest (2.75) at −1.20 eV. Within 1.5 eV of the Fermi level it is lowest (0.29) at the upper end of that range."]}, "run_times": {"this_property": ["Our DFT code, r²SCAN single point with density of states (8 atoms, 9×9×9 k-mesh, 16×16×16 k-mesh for the density of states, spin-polarised): 21 s on 16 vCPUs (AMD EPYC)."]}}